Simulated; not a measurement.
{"material": "amorphous InGaZnO₄", "defect": "Sb in place of In", "method": "These results are calculated by density functional theory, in the hybrid HSE06 unless a key names another functional. The film is modelled by 6 periodic cells, with no surface, which were chosen from 8 for a low energy and a wide gap. First the learned potential PET-MAD-S 1.6 quenched them from the melt at about 60 K/ps, with springs to keep hot anions from pairing. r²SCAN then aged each by keeping whichever of over 100 local disturbances lowered it, and r²SCAN+rVV10 relaxed it to zero stress. Plain r²SCAN then relaxed its atoms once more. Each site is a random In atom of a cell. The film only relaxes about the defect, and isn't melted or annealed with it, so an impurity that was there during growth may be bonded otherwise. Our plane-wave PAW DFT code relaxed each charge at fixed volume and spin, first in r²SCAN (500 eV) from distorted starts and from the neighbouring charges' structures, and then in HSE06 (450 eV) from the best of those, at the k-point (¼, ¼, ¼), with Γ too for the band edges. Spin–orbit coupling and zero-point motion are left out. Charged cells have Kumagai and Oba's correction, and vertical levels that of Gake et al., both in our own code, with the film's dielectric constants from perturbation theory in r²SCAN, at Γ in one to three of its cells.", "known_error": "In our tests, mostly on vacancies, H and main-group guests in oxides and nitrides, a site's thermodynamic level in HSE06 moved by 0.05 eV in VASP at the same structures (root mean square), by 0.2 in a cell four times as large, and by 0.2 with 60% more starts, which moved a mean of six sites by 0.1. Most hardly moved, and a few by 1 eV or more. Those starts moved HSE06's vertical levels by 0.4 eV, and formation energies in both HSE06 and r²SCAN by 0.2, apart from two sites in Si₃N₄. Where we compared them, HSE06's gaps of such cells lay from about 1.5 eV under measured ones (SiO₂ and AlN) to about 1 over (Nb₂O₅), so whether a level near an edge is in a real film's gap isn't settled.", "check_against_measurements": "In HSE06, eleven vertical levels in amorphous oxides were 0.9 eV from measured absorption, photoemission and detrapping energies (root mean square), which misses our bar of 0.6, though an absorption also has the attraction that these leave out. The error in a change was 1.2 eV, against 2.1 for predicting none. HSE06's thermodynamic levels in two silicate glasses failed against redox potentials in melts: under 80% of pairs were in order, and changes were worse than predicting none. A melt compensates each charge and these cells don't, and the errors follow the defect's charge, by about 1 eV for each unit.", "definitions": "A level is the Fermi level at which two relaxed charges are equal in energy, whatever barrier lies between them. A vertical level keeps the atoms of its first charge, and has no attraction between electron and hole. Each method's edges are its own highest filled and lowest empty levels of the same cell with nothing added. They can be tail states, and they and the film's own traps can lie on the miscoordinated atoms that a fast quench leaves. U is the level at which a charge gains an electron less that at which it loses one. It is given only at sites where every carrier is on or beside the defect, and the spin on the Sb changes in both steps with no bond between anions made or broken, so its mean needn't be the difference of the mean levels. A carrier counts as spread if under about half of it lies in a sphere of 15 atoms' volume. So small a cell can't hold a shallow, hydrogen-like state. A state with no unpaired electron is spin-restricted. Each method has its own state of each charge, which is the lowest that it found, except that one with a spread carrier has to be 0.7 eV lower to count, and one with a carrier trapped elsewhere 0.5 eV. Charges that weren't tried can be lower, as the film itself can trap further carriers. A bond is any contact within 0.45 Å of the covalent radii's sum that no third atom bridges at over 80°. Formation energies have the Fermi level at the method's own valence edge, and exchange atoms with rhombohedral Sb and tetragonal In. They leave out what the glass itself gained, where undoing the defect shows a gain. If the Sb held all the change, its formal valence would be the charge plus 3. An atom's spin or share is that in its Voronoi cell.", "charges_tried": ["+2", "+1", "0", "−1"], "site": "3 of 6", "place_angstrom": [7.38, 5.16, 6.05], "bonds_of_the_In_that_was_there_in_r2scan": "O at 2.03, O at 2.09, O at 2.10, O at 2.14, O at 2.36 Å", "the_host_cells_atoms_by_number_of_bonds_in_r2scan": {"Ga": {"4": 9, "5": 6}, "In": {"5": 5, "6": 10}, "O": {"3": 24, "4": 36}, "Zn": {"4": 10, "5": 5}}, "structure_before_relaxing_made_from_the_r2scan_host": {"lattice_angstrom": [[11.193, -0.262, -0.136], [-0.263, 10.803, -0.078], [-0.131, -0.079, 10.673]], "positions_angstrom": {"Ga1": [0.13, 7.38, 0.63], "Ga2": [2.57, 9.74, 6.59], "Ga3": [3.86, 1.04, 4.49], "Ga4": [5.54, 6.13, 0.78], "Ga5": [6.96, 1.76, 7.5], "Ga6": [9.32, 9.32, 11.38], "Ga7": [7.17, 3.53, 2.09], "Ga8": [4.3, 9.15, 3.38], "Ga9": [9.48, 0.46, 6.67], "Ga10": [1.56, 3.1, 3.45], "Ga11": [9.74, 8.74, 3.86], "Ga12": [3.21, 8.13, 0.65], "Ga13": [6.94, 7.1, 3.56], "Ga14": [5.36, 2.3, 10.32], "Ga15": [8.97, 8.47, 6.85], "In16": [2.09, 1.77, 6.79], "In17": [7.76, 2.2, 4.61], "In18": [4.68, 3.79, 7.03], "In19": [1.55, 6.71, 3.29], "In20": [4.29, 6.9, 5.77], "In21": [10.52, 3.91, 1.05], "In22": [4.56, 4.21, 3.6], "In23": [0.8, 10.43, 9.0], "In24": [10.08, 5.67, 8.34], "In25": [3.47, 1.12, 1.37], "In26": [1.71, 4.87, 6.41], "In27": [4.36, 10.01, 8.98], "In28": [6.05, 9.75, 5.97], "In29": [10.47, 2.58, 8.89], "O30": [6.67, 5.79, 10.16], "O31": [5.87, 8.57, 9.52], "O32": [6.16, 5.68, 4.44], "O33": [0.9, 1.2, 2.87], "O34": [2.98, 0.22, 8.07], "O35": [9.38, 7.53, 10.98], "O36": [10.04, 7.03, 6.79], "O37": [8.85, 4.21, 4.88], "O38": [2.71, 8.86, 9.72], "O39": [5.22, -0.16, 4.45], "O40": [5.42, 5.82, 7.2], "O41": [2.51, 4.77, 2.8], "O42": [8.6, 4.72, 1.95], "O43": [3.66, 4.84, 5.39], "O44": [9.15, 9.92, 8.02], "O45": [8.77, 7.16, 3.83], "O46": [5.62, 4.69, 1.85], "O47": [3.22, 7.77, 4.12], "O48": [0.42, 6.83, 9.6], "O49": [-0.2, 3.56, 3.12], "O50": [3.35, 2.34, 3.22], "O51": [8.77, 1.85, 7.92], "O52": [-0.13, 6.12, 1.99], "O53": [9.45, 4.27, 9.84], "O54": [0.45, 5.91, 4.91], "O55": [8.03, 5.49, 7.95], "O56": [7.86, 10.2, 0.2], "O57": [9.86, 1.55, 5.19], "O58": [4.2, 8.91, 6.79], "O59": [9.37, 9.59, 5.44], "O60": [5.9, 2.95, 8.68], "O61": [3.92, 3.08, 0.32], "O62": [7.15, 2.77, 0.35], "O63": [11.04, 4.04, 7.35], "O64": [5.83, 8.32, 4.36], "O65": [7.58, 0.6, 5.98], "O66": [0.3, 1.29, 7.91], "O67": [6.65, 3.17, 6.26], "O68": [9.58, 9.92, 2.47], "O69": [3.78, 6.37, 0.36], "O70": [10.19, 1.86, 0.18], "O71": [6.25, 0.13, 8.1], "O72": [2.97, 10.47, 2.74], "O73": [1.63, 8.0, 1.54], "O74": [8.46, 1.89, 2.61], "O75": [1.28, 3.08, 5.32], "O76": [-0.26, 9.97, 10.75], "O77": [1.03, 9.05, 7.35], "O78": [1.89, 1.07, 10.51], "O79": [2.33, 6.77, 6.89], "O80": [4.07, 2.02, 6.03], "O81": [2.71, 3.54, 7.93], "O82": [0.37, 8.59, 4.12], "O83": [4.63, 8.82, 1.57], "O84": [7.16, 8.22, 7.02], "O85": [6.14, 2.79, 3.45], "O86": [6.78, 7.31, 1.72], "O87": [5.08, 0.62, 0.07], "O88": [1.14, 3.99, 0.0], "O89": [2.34, 0.1, 5.33], "Zn90": [9.83, 5.36, 3.58], "Zn91": [2.28, 2.82, 9.67], "Zn92": [7.39, 9.79, 8.87], "Zn93": [10.49, 3.36, 5.53], "Zn94": [0.44, 1.03, 1.0], "Zn95": [2.74, 4.76, 0.84], "Zn96": [8.29, 6.26, 0.84], "Zn97": [6.44, 6.92, 8.48], "Zn98": [6.34, 9.05, 0.74], "Zn99": [7.48, 4.16, 9.4], "Zn100": [1.2, 10.24, 3.52], "Zn101": [8.39, 1.27, 0.77], "Zn102": [10.22, 1.29, 3.25], "Zn103": [0.48, 7.66, 5.94], "Zn104": [1.86, 7.53, 8.55], "Sb105": [7.38, 5.16, 6.05]}}, "gap_in_hse06_ev": 2.7, "gap_in_r2scan_ev": 1.5, "levels": [{"charges": "+2/+1", "above_valence_edge_in_hse06_ev": 2.44, "below_conduction_edge_in_hse06_ev": 0.26, "above_valence_edge_in_r2scan_ev": 1.45}, {"charges": "+1/0", "above_valence_edge_in_hse06_ev": 2.09, "below_conduction_edge_in_hse06_ev": 0.61, "above_valence_edge_in_r2scan_ev": 1.32}, {"charges": "0/−1", "above_valence_edge_in_hse06_ev": null, "below_conduction_edge_in_hse06_ev": null, "notes_on_hse06": ["Here there is no value, as a carrier is spread over the cell at charge −1."]}, {"charges": "+2/0", "above_valence_edge_in_hse06_ev": 2.27, "below_conduction_edge_in_hse06_ev": 0.43, "above_valence_edge_in_r2scan_ev": 1.38}], "vertical_levels": [{"from_charge": "+1", "to_charge": "+2", "above_valence_edge_in_hse06_ev": 0.85, "below_conduction_edge_in_hse06_ev": 1.85}, {"from_charge": "+1", "to_charge": "0", "above_valence_edge_in_hse06_ev": 3.06, "below_conduction_edge_in_hse06_ev": -0.35, "notes_on_hse06": ["Here it lies within the conduction band."]}, {"from_charge": "0", "to_charge": "+1", "above_valence_edge_in_hse06_ev": 0.68, "below_conduction_edge_in_hse06_ev": 2.02}], "u_by_charge_in_hse06_ev": {"+1": -0.35}, "states_in_hse06": [{"charge": "+2", "unpaired_electrons": 0, "lowest_of_the_charges_tried_at_fermi_levels": "below 2.27 eV", "formation_energy_in_r2scan_ev": -1.64, "correction_included_in_hse06_ev": 0.59, "bonds_of_the_added_Sb": "O at 1.90, O at 1.91, O at 1.92, O at 1.94, O at 2.07 Å", "unpaired_electrons_tried_in_either_method": [0], "starts": {"HSE06": 2, "r²SCAN": 7}, "largest_force_ev_per_angstrom": 0.011, "relaxed_positions_of_atoms_that_moved_over_0.15_angstrom": {"In17": [7.55, 1.8, 4.48], "O32": [6.52, 5.55, 4.45], "O37": [8.98, 4.52, 5.08], "O40": [5.7, 5.68, 7.02], "O54": [0.6, 6.02, 5.02], "O55": [8.12, 5.24, 7.8], "O57": [9.7, 1.6, 5.17], "O64": [5.75, 8.14, 4.45], "O77": [1.11, 8.9, 7.33], "O79": [2.74, 6.47, 7.22], "Zn103": [0.32, 7.76, 5.89], "Sb105": [7.4, 4.99, 6.06]}}, {"charge": "+1", "unpaired_electrons": 1, "carriers": "on or beside the defect", "formation_energy_in_r2scan_ev": -0.19, "correction_included_in_hse06_ev": 0.2, "bonds_of_the_added_Sb": "O at 1.96, O at 1.99, O at 2.04, O at 2.04, O at 2.23 Å", "atoms_with_most_spin": [{"atom": "Sb105", "spin": 0.36}, {"atom": "O32", "spin": 0.17, "from_the_added_atom_angstrom": 2.0, "bonds": "Ga at 1.86, Sb at 2.04, In at 2.35 Å"}, {"atom": "O55", "spin": 0.15, "from_the_added_atom_angstrom": 2.0, "bonds": "Sb at 1.96, Zn at 2.02, In at 2.13 Å"}], "unpaired_electrons_tried_in_either_method": [1], "starts": {"HSE06": 1, "r²SCAN": 11}, "largest_force_ev_per_angstrom": 0.023, "relaxed_positions_of_atoms_that_moved_over_0.15_angstrom": {"Ga9": [9.29, 0.43, 6.58], "O32": [6.32, 5.48, 4.34], "O40": [5.57, 5.82, 7.08], "O55": [8.1, 5.22, 7.87], "O59": [9.1, 9.55, 5.37], "O64": [5.78, 8.16, 4.48], "O65": [7.43, 0.69, 5.95], "O66": [0.51, 1.42, 8.09], "O67": [6.69, 3.35, 6.21], "O84": [7.16, 8.29, 7.2]}}, {"charge": "0", "unpaired_electrons": 0, "carriers": "on or beside the defect", "lowest_of_the_charges_tried_at_fermi_levels": "above 2.27 eV", "formation_energy_in_r2scan_ev": 1.13, "bonds_of_the_added_Sb": "O at 1.95, O at 2.04, O at 2.10, O at 2.45 Å", "other_minima": [{"uncorrected_energy_over_this_in_hse06_ev": 1.24, "unpaired_electrons": 2, "carriers": "some away from the defect"}], "unpaired_electrons_tried_in_either_method": [0, 2], "starts": {"HSE06": 3, "r²SCAN": 22}, "largest_force_ev_per_angstrom": 0.027, "relaxed_positions_of_atoms_that_moved_over_0.15_angstrom": {"Ga9": [9.28, 0.41, 6.57], "O32": [5.79, 5.78, 4.27], "O45": [8.73, 7.1, 3.67], "O46": [5.61, 4.61, 1.71], "O55": [8.16, 5.12, 7.88], "O59": [9.08, 9.51, 5.37], "O65": [7.43, 0.71, 5.95], "O66": [0.52, 1.41, 8.12], "O67": [6.69, 3.4, 6.22], "O84": [7.14, 8.32, 7.23], "Zn97": [6.24, 6.99, 8.52], "Sb105": [7.51, 5.26, 6.05]}}, {"charge": "−1", "unpaired_electrons": 1, "carriers": "some spread over the cell", "bonds_of_the_added_Sb": "O at 1.94, O at 2.04, O at 2.09, O at 2.46 Å", "atoms_with_most_spin": [{"atom": "In25", "spin": 0.03, "from_the_added_atom_angstrom": 7.4, "bonds": "O at 2.07, O at 2.09, O at 2.13, O at 2.23, O at 2.28 Å"}], "other_minima": [{"uncorrected_energy_over_this_in_hse06_ev": 0.14, "unpaired_electrons": 1}], "unpaired_electrons_tried_in_either_method": [1], "starts": {"HSE06": 3, "r²SCAN": 20}, "largest_force_ev_per_angstrom": 0.023, "relaxed_positions_of_atoms_that_moved_over_0.15_angstrom": {"Ga9": [9.33, 0.42, 6.6], "O32": [5.75, 5.84, 4.27], "O45": [8.73, 7.11, 3.68], "O55": [8.16, 5.1, 7.87], "O59": [9.13, 9.52, 5.38], "O64": [5.96, 8.48, 4.29], "O65": [7.46, 0.7, 5.96], "O66": [0.42, 1.35, 8.02], "O67": [6.69, 3.39, 6.22], "O84": [7.13, 8.3, 7.2], "Zn97": [6.24, 7.0, 8.51], "Sb105": [7.51, 5.25, 6.05]}}]}